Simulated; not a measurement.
{"formula": "MoS2", "space_group": "P6_3/mmc", "property": "infrared spectrum", "method": {"name": "r²SCAN+rVV10, from the harmonic vibrations at Γ and the Born charges, with the response to a field in r²SCAN", "program": "dft", "known_error": "In our tests of r²SCAN on 200 measured infrared and Raman lines of 41 crystals, half of the frequencies were within 1.6% and nine in ten within 7%, soft ones worst, but no intensity was compared with a measurement."}, "notes": ["The lines are at their harmonic, transverse frequencies. Stability away from Γ wasn't calculated. Intensities are areas, averaged over directions and for a mole of the formula as it's written. A relative one has the largest as 100, and is null where symmetry forbids the line. Brackets give the direction of the field that is absorbed. Only the main shares of the kinetic energy are given. A line with no motion named may still stretch bonds."], "caution": "The crystal's structure or ground state is in some doubt; see the notes after the results.", "structure": {"cell": {"a": 3.173, "c": 12.435}, "sites": [["Mo", "2c", "1/3", "2/3", 0.25], ["S", "4f", "1/3", "2/3", 0.6249]], "relaxed_in": "r²SCAN+rVV10", "starting_structure": "a measured one from the Crystallography Open Database"}, "values": {"infrared_active_lines": 2, "strongest_line_cm-1": 384, "its_intensity_km_per_mol": 38.8, "total_intensity_km_per_mol": 45.1, "highest_polar_longitudinal_frequency_cm-1": 471, "lines": [{"frequency_cm-1": 31, "symmetry": "E2g", "relative_intensity": null, "raman_active": true, "kinetic_energy": "Mo 60%, S 40%"}, {"frequency_cm-1": 54, "symmetry": "B1g", "relative_intensity": null, "raman_active": false, "kinetic_energy": "Mo 61%, S 39%"}, {"frequency_cm-1": 284, "symmetry": "E2u", "relative_intensity": null, "raman_active": false, "kinetic_energy": "S 100%"}, {"frequency_cm-1": 287, "symmetry": "E1g", "relative_intensity": null, "raman_active": true, "kinetic_energy": "S 100%"}, {"frequency_cm-1": 384, "symmetry": "E2g", "relative_intensity": null, "raman_active": true, "kinetic_energy": "S 60%, Mo 40%", "motion": "stretches Mo–S"}, {"frequency_cm-1": 384, "symmetry": "E1u (⊥ c)", "relative_intensity": 100, "raman_active": false, "kinetic_energy": "S 60%, Mo 40%", "motion": "stretches Mo–S"}, {"frequency_cm-1": 410, "symmetry": "B2u", "relative_intensity": null, "raman_active": false, "kinetic_energy": "S 100%"}, {"frequency_cm-1": 416, "symmetry": "A1g", "relative_intensity": null, "raman_active": true, "kinetic_energy": "S 100%"}, {"frequency_cm-1": 470, "symmetry": "A2u (∥ c)", "relative_intensity": 16, "raman_active": false, "kinetic_energy": "S 60%, Mo 40%", "motion": "stretches Mo–S"}, {"frequency_cm-1": 474, "symmetry": "B1g", "relative_intensity": null, "raman_active": false, "kinetic_energy": "S 61%, Mo 39%", "motion": "stretches Mo–S"}]}, "ground_state": {"method": "r²SCAN+rVV10", "program": "dft", "energy_above_hull_meV_per_atom": 0, "magnetic_order": "none"}, "notes_on_the_results": {"notes": ["By symmetry, the optical modes are A1g + E1g + 2E2g, seen in Raman spectra alone; A2u + E1u, seen in infrared spectra alone; and 2B1g + B2u + E2u, seen in neither.", "The measured lines, matched by symmetry and order, are as quoted by Molina-Sánchez et al. (arXiv:1606.03017).", "The Born charges, as means over directions and each element's atoms, are −0.75 for Mo and 0.37 for S.", "The remaining notes are on the crystal's structure and ground state.", "At its size, the gap in r²SCAN+rVV10 is typically 20 to 40% too narrow, by our tests, and can be under half the real one."]}, "run_times": {"this_property": ["r²SCAN+rVV10 finite-difference Γ-point phonons with their ground state (6 atoms, 243 k-points): 39 s on 16 vCPUs (AMD EPYC).", "r²SCAN DFPT permittivity and Born charges with their ground state (6 atoms, 243 k-points, 400-point k-mesh for the field's response in a reduced basis): 81 s on 4 vCPUs (Intel Xeon).", "Together these used 16 vCPU-minutes."]}}